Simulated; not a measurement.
{"formula": "LaH2", "space_group": "Fm-3m", "property": "orbital make-up of the electronic states", "method": {"name": "r²SCAN, with Löwdin's projections of the states", "program": "our DFT code", "known_error": "In our tests on 61 crystals, our DFT code and VASP agreed within 0.05 eV on a centre and 1 point on a share nine times in ten, but another choice of orbitals often changes a share by 10 to 60% of itself, and typically moves a centre by 0.1 eV, or by 0.3 for an early metal's d and 0.7 for a metal's p."}, "notes": ["Our DFT code projects the states on free atoms' orbitals, made orthogonal by Löwdin's method, and our own script averages over energy, so counts and shares are approximate.", "A shell's centre is the mean energy of the middle 80% of its filled states, over all its element's atoms, and its marks are the means around their 10% and 90% points. Its count includes its share of the bonds, so a formally empty shell has one too.", "Energies are from the Fermi level, and states are counted down to −12 eV, or −17 for La 5d. A shell may have gaps between its marks, so its centre is a mean and needn't be a level. Weight in a distant band can pull a mark far out, and the centre too.", "Densities of states are of both spins, and are converged to about 5%, except beside narrow peaks and in dips. Those at the Fermi level are averaged over about 0.1 eV, so beside a steep edge they take in its tail.", "The rest of the states lies in shells that aren't named, such as most elements' outer s, or in no orbital, as between the atoms. Most metals' empty p shells aren't projected on, so their neighbours' counts and shares take in part of that weight.", "The d shell of La is wide enough to take in part of the neighbours' states, so its weight in the filled states and at the Fermi level can be too high.", "The f shell of La is empty in the free atom, so its count is mixed in from other states, and its weight in the filled states and at the Fermi level depends much on the projection."], "structure": {"cell": {"a": 5.666}, "sites": [["La", "4a", 0, 0, 0], ["H", "8c", 0.25, 0.25, 0.25]], "relaxed_in": "r²SCAN", "starting_structure": "a measured one from the Crystallography Open Database"}, "values": {"filled_shells": {"La 5d": {"electrons_per_atom": 2.0, "centre_eV": -2.73, "lower_mark_eV": -5.0, "upper_mark_eV": -0.2}, "La 4f": {"electrons_per_atom": 0.1, "centre_eV": -2.86, "lower_mark_eV": -4.4, "upper_mark_eV": -0.2}, "H 1s": {"electrons_per_atom": 1.1, "centre_eV": -4.22, "lower_mark_eV": -5.2, "upper_mark_eV": -3.4}}, "states_at_the_fermi_level_per_eV_per_atom": 0.3, "mean_states_per_eV_per_atom_in_ranges_from_the_fermi_level": {"−1.5 to 0 eV": 0.22, "−0.3 to 0 eV": 0.32, "0 to 0.3 eV": 0.29, "0 to 1.5 eV": 0.33}, "shares_at_the_fermi_level_percent": {"La 5d": 83, "La 4f": 9, "H 1s": 1, "the rest": 7}, "states_at_the_fermi_level_per_eV_per_atom_of_its_element": {"La 5d": 0.76, "La 4f": 0.078, "H 1s": 0.006}}, "ground_state": {"method": "r²SCAN", "program": "our DFT code", "energy_above_hull_meV_per_atom": 0, "magnetic_order": "none"}, "notes_on_the_results": {"notes": ["Within 1.5 eV of the Fermi level the density of states, per eV and atom and averaged over about 0.1 eV, is highest (0.90) at the upper end of that range. Within 1.5 eV of the Fermi level it is lowest (0.041) at the lower end of that range."]}, "run_times": {"this_property": ["Our DFT code, r²SCAN single point with density of states (3 atoms, 11×11×11 k-mesh, 20×20×20 k-mesh for the density of states): 4 s on 4 vCPUs (AMD EPYC)."]}}